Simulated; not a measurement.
{"formula": "Cd2(OH)3Cl", "space_group": "Pnma", "property": "relaxed structure and formation energy", "method": {"name": "r²SCAN", "program": "dft", "known_error": "On oxides and halides in our tests, it missed measured formation enthalpies by 0.07 eV per atom and volumes by 1% on average. Its competing phases and elements may have used any of our builds. Put on one zero, their energies agreed within 0.13 meV per atom in nine of ten, but about one magnetic run in fifty ended in another state."}, "notes": ["A learned potential took the relaxation's first steps, and DFT finished it. No distortion of lower symmetry was looked for, except any that an order of spins or orbitals brings, so the crystal may be unstable against one.", "The hull is built from a list of measured and predicted phases of these elements, in the same method. Most of those were relaxed by a learned potential and then loosely by DFT, which in a few left the potential's cell as it was.", "The formation energy leaves out zero-point energy, which matters with so much hydrogen.", "A label such as Cd1 counts that element's sites, in the structure's order.", "The formation energy is relative to hcp Cd, O₂ molecules, H₂ molecules and Cl₂ molecules.", "Our list of phases has no other structure of this formula, so none was compared.", "The gap in r²SCAN is typically 20 to 30% too narrow, by our tests."], "structure": {"cell": {"a": 6.806, "b": 7.456, "c": 9.932}, "sites": [["Cd", "4a", 0, 0, 0], ["Cd", "4c", 0.1861, 0.25, 0.2632], ["O", "4c", 0.1803, 0.25, 0.0278], ["O", "8d", 0.061, 0.5526, 0.7812], ["H", "4c", 0.3092, 0.25, 0.9873], ["H", "8d", 0.079, 0.0487, 0.7219], ["Cl", "4c", 0.1908, 0.25, 0.5394]], "relaxed_in": "r²SCAN", "before_relaxation": {"source": "a calculated one from the Materials Project", "space_group": "Pnma", "cell": {"a": 6.925, "b": 7.6, "c": 10.042}, "sites": [["Cd", "4a", 0, 0, 0], ["Cd", "4c", 0.1909, 0.25, 0.2624], ["O", "4c", 0.1789, 0.25, 0.0265], ["O", "8d", 0.0567, 0.5539, 0.7805], ["H", "4c", 0.3077, 0.25, 0.9869], ["H", "8d", 0.0734, 0.0461, 0.7204], ["Cl", "4c", 0.1899, 0.25, 0.5386]]}}, "values": {"formation_energy_eV_per_atom": -1.223, "energy_above_hull_meV_per_atom": 0, "cohesive_energy_eV_per_atom": 3.33, "band_gap_eV": 2.68, "gap_is_direct": true, "least_direct_gap_eV": 2.68, "density_g_per_cm3": 4.1, "volume_Å3_per_atom": 14.0, "magnetic_order": "none", "dimensions_of_bonding": 3, "is_polar": false, "nearest_neighbours_Å": {"O–H": 0.96, "Cd–O": 2.25, "H–Cl": 2.47}, "neighbours": {"Cd1": "4 O at 2.25 Å and 2 Cl at 2.84 Å [CdO₄Cl₂ octahedron, angles 81 to 99°]", "Cd2": "5 O (2 at 2.27, 2 at 2.28 and 1 at 2.34 Å) and 1 Cl at 2.74 Å [CdO₅Cl octahedron, angles 78 to 102°]", "O1 and O2": "1 H at 0.96 to 0.97 Å and 3 Cd at 2.25 to 2.34 Å", "H1": "1 O at 0.96 Å, facing 1 Cl at 2.61 Å (O–H···Cl 161°)", "H2": "1 O at 0.97 Å, facing 1 Cl at 2.47 Å (O–H···Cl 164°)", "Cl": "2 H at 2.47 Å (bonded to other atoms) and 3 Cd (1 at 2.74 and 2 at 2.84 Å)"}, "shortest_distances_of_other_pairs_Å": {"Cd–Cd": 3.41}, "lowest_mixture_of_other_formulas": [{"formula": "Cd(OH)2", "space_group": "Cm", "share_of_atoms": 0.556, "formation_energy_eV_per_atom": -1.159, "structure_is_from": "the Materials Project"}, {"formula": "Cd(OH)Cl", "space_group": "P6_3mc", "share_of_atoms": 0.444, "formation_energy_eV_per_atom": -1.286, "structure_is_from": "the Materials Project"}], "energy_above_that_mixture_meV_per_atom": -7}, "measured": ["Measured: volume 13.99 Å³/atom (diffraction)."], "notes_on_the_results": {"notes": ["Through its 4 O and 2 Cl, Cd1 shares edges with 6 Cd. Through its 5 O and 1 Cl, Cd2 shares edges with 6 Cd.", "The relaxed crystal is itself among the listed phases, one from the Materials Project, and the Materials Project or the COD lists a sample in its space group.", "No moments survive from a start with parallel spins.", "The band gap is direct, at Γ."]}, "run_times": {"relaxation_and_ground_state": ["The learned potential PET-MAD, first guess at the structure, which DFT may not use (36 atoms): 20 s on 4 vCPUs (AMD EPYC).", "r²SCAN single point, 2 runs (36 atoms): 11 s (72 k-points) and 14 s (24 k-points, spin-polarised) on 16 vCPUs (AMD EPYC).", "r²SCAN relaxation (36 atoms, 24 k-points, 5 steps): 13 s on 16 vCPUs (AMD EPYC).", "r²SCAN single point with band energies (36 atoms, 24 k-points, bands at 42 k-points): 14 s on 16 vCPUs (AMD EPYC).", "r²SCAN single point with band energies (36 atoms, 24 k-points, bands at 4 k-points): 20 s on 4 vCPUs (AMD EPYC).", "Together these used 17 vCPU-minutes."]}}